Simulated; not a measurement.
{"formula": "Rb2AmTe3O12", "space_group": "R-3m", "property": "effective masses", "method": {"name": "r²SCAN without spin–orbit coupling or phonons, as the bare bands' conductivity masses, averaged over each edge's carriers at 300 K", "program": "The DFT code and BoltzTraP2 26.3.1"}, "notes": ["A carrier's mass is the harmonic mean over directions.", "The distance to the next band is the least at one k-point, among the states within 0.1 eV of the edge.", "The masses are averaged over magnetic domains.", "The moments are held in their order, which a real crystal may have lost at 300 K. Another order, even of nearly the same energy, can halve or double a heavy mass.", "In reality an actinide's 5f bands are much changed by spin–orbit coupling and by correlation, which are left out, so the figures for any edge that is made of them are only a rough guide.", "The remaining notes are on the crystal's structure and ground state.", "Nearly all the compounds of Am from which the hull is built are copies of like elements' compounds, so a missing competing phase is likelier than usual.", "A partly filled 5f shell has several states in r²SCAN, and a calculation can end in one that is up to 0.1 eV per atom above the lowest, with another gap and another ranking of the magnetic orders. In our tests against measurement, r²SCAN bound trivalent americium too weakly, by about 0.8 eV for each Am atom, and tetravalent by 0.4. So it can make americium divalent where it really isn't.", "r²SCAN puts the filled 5f levels of americium too high and the empty ones too low, so the real gap may be much wider than r²SCAN's, as it was by 1.5 to 2 eV in our tests of three dioxides.", "With spin–orbit coupling a gap in r²SCAN is usually too narrow, so it needn't be nearer the real one than the gap without.", "r²SCAN can choose the wrong magnetic order, or give one to a crystal that really has none."], "caution": "Some of these results are doubtful; see the notes after them.", "values": {"electron_mass_mₑ": 5.8, "electron_masses_by_direction_mₑ": {"in the ab plane": 7.1, "along c": 4.3}, "electron_density_of_states_mass_mₑ": 6.1, "effective_density_of_conduction_states_at_300_K_per_cm3": 3.7e+20, "distance_to_the_next_conduction_band_of_its_spin_eV": 0.01, "hole_mass_mₑ": 9.0, "hole_masses_by_direction_mₑ": {"in the ab plane": 11, "along c": 6.4}, "hole_density_of_states_mass_mₑ": 6.4, "effective_density_of_valence_states_at_300_K_per_cm3": 4.1e+20, "distance_to_the_next_valence_band_of_its_spin_eV": 0.0}, "structure": {"cell": {"a": 7.255, "c": 19.089}, "sites": [["Rb", "6c", 0, 0, 0.3846], ["Am", "3a", 0, 0, 0], ["Te", "9d", 0.5, 0, 0.5], ["O", "18h", 0.1318, 0.8682, 0.1848], ["O", "18h", 0.1378, 0.8622, 0.93]], "relaxed_in": "r²SCAN", "starting_structure": "a guess, made by putting other elements into another crystal's structure, with its cell estimated from like compounds, by learned potentials and a fit to DFT's volumes"}, "ground_state": {"method": "r²SCAN", "program": "dft", "energy_above_hull_meV_per_atom": 0, "magnetic_order": "antiferromagnetic"}, "notes_on_the_results": {"notes": ["Spin–orbit coupling, which is left out, takes much of r²SCAN's gap, so the real masses may be far from these, and even several times lighter.", "The gap of these bands, 1.23 eV, is well under HSE06's, 3.20, so their edges may be other states than the real ones, or have other shapes.", "The magnetic cell is twice as large as the crystal's primitive cell. That folds the bands, so the next band can be the same one, brought from another wavevector.", "The remaining notes are on the crystal's structure and ground state.", "The ground state's moments on americium are the spins alone, without the orbital moments that spin–orbit coupling brings. The real moments on americium, and their order, may be quite different, or they may vanish.", "The ground state's band edges weren't searched for again with spin–orbit coupling, so its gap with that may be too wide."], "on_the_method": {"known_error": "We have no test on magnets or on bands as narrow as its electrons' and holes', whose masses depend strongly on the functional, and whose real carriers often hop as small polarons."}}, "run_times": {"this_property": ["r²SCAN single point with band energies, 5 runs (36 atoms, 100 k-points, spin-polarised): from 93 s (bands at 32 k-points) to 8.2 min (bands at 199 k-points) on 16 vCPUs (Intel Xeon), summing to 24 min.", "BoltzTraP2, band interpolation and Boltzmann transport (36 atoms, 10 bands, 295 irreducible k-points): 3 s on 4 vCPUs (AMD EPYC).", "Together these used 6.3 vCPU-hours."]}}